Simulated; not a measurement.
{"formula": "FeB", "space_group": "Cmcm", "property": "Raman spectrum", "method": {"name": "harmonic modes at Γ, from force constants by displacements in r²SCAN", "program": "The DFT code, with our own scripts for the modes and their symmetries", "known_error": "In our tests on 8 metals, half of 23 measured Raman lines were met within 2.1%, but three were 13 to 15% off."}, "notes": ["The lines' areas aren't calculated.", "Scattering by magnons is left out.", "The k-points can move a metal's low modes far: in our tests a denser mesh raised one by half in one metal, and made a large imaginary one real in another.", "The remaining notes are on the crystal's structure and ground state.", "r²SCAN can give a metal moments that are too large, or that the real one lacks, and can choose the wrong order."], "caution": "Some of these results are doubtful; see the notes after them.", "structure": {"cell": {"a": 2.905, "b": 7.593, "c": 2.922}, "sites": [["Fe", "4c", 0, 0.1457, 0.25], ["B", "4c", 0, 0.4336, 0.25]], "relaxed_in": "r²SCAN", "starting_structure": "a calculated one from the Materials Project"}, "values": {"lines_allowed_by_symmetry": 6, "strongest_line_cm-1": null, "strongest_line_percent_of_area": null, "strongest_line_efficiency_1e-9_per_cm_per_sr": null, "total_efficiency_1e-9_per_cm_per_sr": null, "lines": [{"frequency_cm-1": 249, "symmetry": "B3g", "kinetic_energy_and_motion": "Fe 99%"}, {"frequency_cm-1": 256, "symmetry": "B1g", "kinetic_energy_and_motion": "Fe 99%"}, {"frequency_cm-1": 328, "symmetry": "Ag", "kinetic_energy_and_motion": "Fe 98%"}, {"frequency_cm-1": 537, "symmetry": "B1g", "kinetic_energy_and_motion": "B 99%"}, {"frequency_cm-1": 665, "symmetry": "Ag", "kinetic_energy_and_motion": "B 98%; stretches B–B"}, {"frequency_cm-1": 817, "symmetry": "B3g", "kinetic_energy_and_motion": "B 99%; stretches B–B"}], "optical_modes_by_where_symmetry_allows_them": {"Raman": "2Ag + 2B1g + 2B3g", "infrared": "B1u + B2u + B3u"}}, "ground_state": {"method": "r²SCAN", "program": "dft", "energy_above_hull_meV_per_atom": 0, "magnetic_order": "ferromagnetic"}, "notes_on_the_results": {"notes": ["In r²SCAN the crystal has no gap, so any laser would be in resonance.", "A separate calculation of its harmonic spectrum, by frozen waves, found no imaginary mode at its own wavevectors."]}, "run_times": {"this_property": ["r²SCAN finite-difference Γ-point phonons with their ground state (4 atoms, 6,318 k-points, spin-polarised): 3.0 min on 16 vCPUs (AMD EPYC)."]}}